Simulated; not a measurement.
{"material": "amorphous Si₃N₄", "defect": "Cr in place of Si", "method": "These results are calculated by density functional theory, in the hybrid HSE06 unless a key names another functional. The film is modelled by 6 periodic cells, with no surface, which were chosen from 32 for a low energy, a wide gap and few dangling bonds. First learned NEP potentials quenched them from the melt at about 20 K/ps and a chosen density, with springs against gas molecules, and the learned PET-MAD-S 1.6 annealed those. r²SCAN then aged each by keeping whichever of over 100 local disturbances lowered it, and r²SCAN+rVV10 relaxed it to zero stress. Plain r²SCAN then relaxed its atoms once more. Each site is a random Si atom of a cell. The film only relaxes about the defect, and isn't melted or annealed with it, so an impurity that was there during growth may be bonded otherwise. Our plane-wave PAW DFT code relaxed each charge at fixed volume and spin, first in r²SCAN (500 eV) from distorted starts and from the neighbouring charges' structures, and then in HSE06 (450 eV) from the best of those, and at some sites also from the bond that two holes make in the cell with nothing added, at Γ. Spin–orbit coupling and zero-point motion are left out. Charged cells have Kumagai and Oba's correction, and vertical levels that of Gake et al., both in our own code, with the film's dielectric constants from perturbation theory in r²SCAN, at Γ in one to three of its cells. A carrier that is trapped away from the defect gets a point charge of its own, even in a neutral cell. Where such a neutral has one pair and no spin, the defect's point charge is shifted by the dipole of the ions' moves. With a distant carrier the correction is rough, and can be off by more than the error stated below.", "known_error": "In our tests, mostly on vacancies, H and main-group guests in oxides and nitrides, a site's thermodynamic level in HSE06 moved by 0.05 eV in VASP at the same structures (root mean square), by 0.2 in a cell four times as large, and by 0.2 with 60% more starts, which moved a mean of six sites by 0.1. Most hardly moved, and a few by 1 eV or more. Those starts moved HSE06's vertical levels by 0.4 eV, and formation energies in both HSE06 and r²SCAN by 0.2, apart from two sites in Si₃N₄. Where we compared them, HSE06's gaps of such cells lay from about 1.5 eV under measured ones (SiO₂ and AlN) to about 1 over (Nb₂O₅), so whether a level near an edge is in a real film's gap isn't settled.", "check_against_measurements": "We found no measured level of an identified defect in an amorphous nitride. In HSE06, eleven vertical levels in amorphous oxides were 0.9 eV from measured absorption, photoemission and detrapping energies (root mean square), which misses our bar of 0.6, though an absorption also has the attraction that these leave out. The error in a change was 1.2 eV, against 2.1 for predicting none. HSE06's thermodynamic levels in two silicate glasses failed against redox potentials in melts: under 80% of pairs were in order, and changes were worse than predicting none. A melt compensates each charge and these cells don't, and the errors follow the defect's charge, by about 1 eV for each unit.", "definitions": "A level is the Fermi level at which two relaxed charges are equal in energy, whatever barrier lies between them. A vertical level keeps the atoms of its first charge, and has no attraction between electron and hole. Each method's edges are its own highest filled and lowest empty levels of the same cell with nothing added. They can be tail states, and they and the film's own traps can lie on the miscoordinated atoms that a fast quench leaves. U is the level at which a charge gains an electron less that at which it loses one. It is given only at sites where every carrier is on or beside the defect, and the spin on the Cr changes in both steps with no bond between anions made or broken, so its mean needn't be the difference of the mean levels. A carrier counts as spread if under about half of it lies in a sphere of 15 atoms' volume. So small a cell can't hold a shallow, hydrogen-like state. A state with no unpaired electron is spin-restricted. Each method has its own state of each charge, which is the lowest that it found before any correction, except that one with a spread carrier has to be 0.7 eV lower to count, and one with a carrier trapped elsewhere 0.5 eV. Charges that weren't tried can be lower, as the film itself can trap further carriers. A bond is any contact within 0.45 Å of the covalent radii's sum that no third atom bridges at over 80°. But two cations, or two anions, that have two N or O neighbours in common count as bonded only if they share a filled orbital near the gap. Formation energies have the Fermi level at the method's own valence edge, and exchange atoms with bcc Cr and Si. They leave out what the glass itself gained, where undoing the defect shows a gain. If the Cr held all the change, its formal valence would be the charge plus 4. An atom's spin or share is that in its Voronoi cell. Where a state lists contacts between the film's cations, two that have an N or O neighbour in common appear only if they share a filled orbital near the gap. A real bond can be missing from that list.", "charges_tried": ["+2", "+1", "0", "−1", "−2"], "site": "5 of 6", "place_angstrom": [2.89, 6.87, 4.43], "bonds_of_the_Si_that_was_there_in_r2scan": "N at 1.71, N at 1.75, N at 1.75, N at 1.80 Å", "the_host_cells_atoms_by_number_of_bonds_in_r2scan": {"N": {"3": 62, "4": 2}, "Si": {"4": 46, "5": 2}}, "structure_before_relaxing_made_from_the_r2scan_host": {"lattice_angstrom": [[10.525, -0.231, 0.111], [-0.231, 10.888, -0.115], [0.111, -0.115, 10.634]], "positions_angstrom": {"N1": [6.14, 2.13, 5.63], "N2": [4.15, 8.65, 9.41], "N3": [0.0, 9.87, 6.11], "N4": [9.1, 1.1, 1.69], "N5": [2.66, 4.14, 2.03], "N6": [0.7, 3.73, 5.88], "N7": [0.6, 5.98, 2.21], "N8": [2.1, 9.37, 7.78], "N9": [10.3, 8.04, 4.06], "N10": [5.44, 8.87, 4.57], "N11": [0.12, 5.37, 7.87], "N12": [2.52, 6.54, 8.42], "N13": [10.25, 6.74, 10.46], "N14": [2.95, 8.1, 3.12], "N15": [2.86, 10.4, 5.28], "N16": [4.92, 2.4, 8.09], "N17": [0.61, 7.28, 6.35], "N18": [9.26, -0.08, 9.71], "N19": [9.66, 2.34, 9.97], "N20": [4.09, 3.38, 10.2], "N21": [3.01, 10.22, 1.38], "N22": [3.93, 6.18, 0.25], "N23": [1.98, 7.76, 0.43], "N24": [7.97, 9.68, 3.12], "N25": [8.22, 8.2, 5.68], "N26": [0.35, 0.19, 3.72], "N27": [6.12, 10.61, 1.55], "N28": [1.26, 1.12, 6.49], "N29": [5.15, 4.62, 6.05], "N30": [10.47, 2.83, 3.38], "N31": [7.03, 5.16, 3.85], "N32": [1.1, 1.26, 0.99], "N33": [8.49, 5.02, 9.68], "N34": [3.44, 2.35, 5.84], "N35": [2.41, 1.85, 3.49], "N36": [1.78, 5.57, 4.56], "N37": [8.13, 8.81, 0.47], "N38": [6.83, 9.54, 8.66], "N39": [6.42, 5.4, 0.99], "N40": [5.69, 7.95, 1.97], "N41": [5.95, 7.3, 7.39], "N42": [8.55, 3.98, 1.61], "N43": [3.24, 7.78, 5.89], "N44": [8.38, 3.35, 5.62], "N45": [6.32, 7.19, 10.03], "N46": [8.67, 6.76, 2.26], "N47": [4.72, 10.14, 7.23], "N48": [7.15, 2.58, 10.06], "N49": [4.84, 0.74, 3.73], "N50": [4.03, 1.66, 1.36], "N51": [7.44, 1.88, 3.26], "N52": [3.21, 0.65, 9.47], "N53": [7.64, 5.71, 6.67], "N54": [7.04, 10.66, 5.75], "N55": [5.97, 4.81, 8.76], "N56": [2.23, 3.36, 8.13], "N57": [9.67, 5.49, 4.77], "N58": [7.55, 1.21, 7.78], "N59": [4.93, 3.42, 3.47], "N60": [4.44, 6.27, 3.86], "N61": [1.66, 4.91, 10.36], "N62": [8.75, 7.65, 8.43], "N63": [0.15, 9.09, 1.59], "N64": [9.34, 1.27, 5.51], "Si65": [6.0, 5.54, 7.22], "Si66": [1.6, 10.38, 6.49], "Si67": [8.34, 9.19, 9.41], "Si68": [9.95, 9.41, 3.14], "Si69": [3.11, 4.68, 0.42], "Si70": [2.07, 8.8, 1.75], "Si71": [3.39, 1.04, 4.69], "Si72": [2.76, 0.76, 0.57], "Si73": [5.68, 3.25, 9.38], "Si74": [6.94, 5.61, 9.91], "Si75": [6.44, 10.62, 7.35], "Si76": [1.4, 4.75, 3.05], "Si77": [4.68, 0.23, 2.08], "Si78": [8.56, 3.54, 10.53], "Si79": [7.62, 5.35, 2.2], "Si80": [7.73, 0.42, 2.46], "Si81": [8.31, 1.43, 9.26], "Si82": [0.03, 0.45, 5.46], "Si83": [3.52, 10.02, 8.53], "Si84": [10.05, 1.04, 0.24], "Si85": [0.92, 6.4, 0.55], "Si86": [4.72, 7.88, 3.34], "Si87": [3.43, 2.38, 8.95], "Si88": [5.4, 6.75, 0.8], "Si89": [5.9, 2.08, 3.99], "Si90": [7.67, 7.37, 7.05], "Si91": [4.92, 2.91, 6.47], "Si92": [7.75, 1.63, 6.09], "Si93": [7.14, 9.31, 4.81], "Si94": [3.21, 7.25, 9.87], "Si95": [9.61, 6.15, 8.97], "Si96": [9.91, 2.84, 5.18], "Si97": [3.59, 2.8, 2.58], "Si98": [9.41, 7.81, 1.01], "Si99": [4.15, 9.3, 5.74], "Si100": [8.1, 4.95, 5.23], "Si101": [0.47, 5.53, 5.91], "Si102": [5.34, 4.91, 4.3], "Si103": [8.87, 2.61, 2.54], "Si104": [2.08, 7.7, 7.17], "Si105": [0.91, 1.52, 2.78], "Si106": [9.96, 6.51, 3.39], "Si107": [6.92, 9.07, 1.65], "Si108": [1.61, 4.97, 8.63], "Si109": [10.02, 8.13, 5.72], "Si110": [5.72, 8.21, 8.82], "Si111": [1.89, 2.71, 6.55], "Cr112": [2.89, 6.87, 4.43]}}, "gap_in_hse06_ev": 4.1, "gap_in_r2scan_ev": 3.12, "levels": [{"charges": "+2/+1", "above_valence_edge_in_hse06_ev": 0.54, "below_conduction_edge_in_hse06_ev": 3.57, "above_valence_edge_in_r2scan_ev": 0.23, "notes_on_hse06": ["Here a carrier lies mainly on the film's atoms beyond the defect's first neighbours at charge +2 and +1, in a trap that the film has anyway or that the defect made."]}, {"charges": "+1/0", "above_valence_edge_in_hse06_ev": 1.19, "below_conduction_edge_in_hse06_ev": 2.91, "above_valence_edge_in_r2scan_ev": 0.12, "notes_on_hse06": ["Here a carrier lies mainly on the film's atoms beyond the defect's first neighbours at charge +1, in a trap that the film has anyway or that the defect made."]}, {"charges": "0/−1", "above_valence_edge_in_hse06_ev": 1.15, "below_conduction_edge_in_hse06_ev": 2.96, "above_valence_edge_in_r2scan_ev": 0.82}, {"charges": "−1/−2", "above_valence_edge_in_hse06_ev": 3.41, "below_conduction_edge_in_hse06_ev": 0.69, "above_valence_edge_in_r2scan_ev": 2.99}, {"charges": "+1/−1", "above_valence_edge_in_hse06_ev": 1.17, "below_conduction_edge_in_hse06_ev": 2.94, "above_valence_edge_in_r2scan_ev": 0.47, "notes_on_hse06": ["Here a carrier lies mainly on the film's atoms beyond the defect's first neighbours at charge +1, in a trap that the film has anyway or that the defect made."]}], "vertical_levels": [{"from_charge": "0", "to_charge": "−1", "above_valence_edge_in_hse06_ev": 2.17, "below_conduction_edge_in_hse06_ev": 1.93}, {"from_charge": "−1", "to_charge": "0", "above_valence_edge_in_hse06_ev": 0.25, "below_conduction_edge_in_hse06_ev": 3.85}, {"from_charge": "−1", "to_charge": "−2", "above_valence_edge_in_hse06_ev": 4.38, "below_conduction_edge_in_hse06_ev": -0.27, "notes_on_hse06": ["Here it lies within the conduction band."]}, {"from_charge": "−2", "to_charge": "−1", "above_valence_edge_in_hse06_ev": 2.44, "below_conduction_edge_in_hse06_ev": 1.67}], "u_by_charge_in_hse06_ev": {"−1": 2.27}, "states_in_hse06": [{"charge": "+2", "unpaired_electrons": 2, "carriers": "some trapped elsewhere in the film", "lowest_of_the_charges_tried_at_fermi_levels": "below 0.54 eV", "formation_energy_in_r2scan_ev": 0.88, "correction_included_in_hse06_ev": 1.03, "bonds_of_the_added_Cr": "N at 1.76, N at 1.85, N at 2.01, N at 2.06, N at 2.13 Å", "new_bonds_between_anions": ["N54–N64 at 1.46 Å"], "atoms_with_most_spin": [{"atom": "Cr112", "spin": 2.13}, {"atom": "N36", "spin": -0.15, "from_the_added_atom_angstrom": 1.8, "bonds": "Cr at 1.76, Si at 1.78, Si at 1.84 Å"}], "trapped_pairs": [{"what": "two holes, in a new bond", "mainly_on": [{"atom": "N54", "from_the_added_atom_angstrom": 6.0, "bonds": "N at 1.46, Si at 1.70, Si at 1.76 Å"}, {"atom": "N64", "from_the_added_atom_angstrom": 5.7, "bonds": "N at 1.46, Si at 1.71, Si at 1.72 Å"}]}], "other_minima": [{"uncorrected_energy_over_this_in_hse06_ev": 1.4, "unpaired_electrons": 2, "carriers": "on or beside the defect"}, {"uncorrected_energy_over_this_in_hse06_ev": 1.81, "unpaired_electrons": 2}], "unpaired_electrons_tried_in_either_method": [0, 2], "starts": {"HSE06": 4, "r²SCAN": 19}, "largest_force_ev_per_angstrom": 0.021, "relaxed_positions_of_atoms_that_moved_over_0.15_angstrom": {"N3": [-0.17, 9.94, 6.15], "N5": [2.92, 4.41, 2.06], "N6": [0.99, 3.94, 5.71], "N7": [0.97, 6.19, 2.2], "N8": [2.04, 9.57, 7.8], "N9": [10.44, 8.0, 4.14], "N14": [2.88, 7.95, 2.97], "N15": [2.68, 10.41, 5.23], "N17": [0.7, 7.46, 6.34], "N23": [1.98, 7.87, 0.26], "N25": [8.2, 8.01, 5.59], "N26": [0.2, 0.2, 3.76], "N28": [0.98, 1.26, 6.36], "N30": [10.24, 2.59, 3.4], "N36": [1.8, 6.11, 4.61], "N43": [3.25, 8.03, 5.99], "N44": [8.68, 3.28, 5.62], "N46": [8.83, 6.66, 2.31], "N47": [4.76, 10.31, 7.15], "N54": [7.26, 10.46, 5.77], "N57": [9.8, 5.31, 4.73], "N60": [4.35, 6.07, 3.62], "N64": [8.52, 0.55, 5.52], "Si66": [1.42, 10.52, 6.49], "Si76": [2.61, 5.91, 3.04], "Si82": [-0.31, 0.48, 5.44], "Si86": [4.61, 7.75, 3.42], "Si92": [7.78, 1.95, 6.19], "Si93": [7.12, 9.13, 4.73], "Si96": [10.19, 3.49, 4.82], "Si99": [4.14, 9.47, 5.73], "Si101": [0.65, 5.66, 5.98], "Si103": [8.76, 2.49, 2.52], "Si104": [2.16, 7.87, 7.3], "Si106": [10.21, 6.41, 3.34], "Cr112": [1.91, 7.87, 4.72]}}, {"charge": "+1", "unpaired_electrons": 3, "carriers": "some trapped elsewhere in the film", "lowest_of_the_charges_tried_at_fermi_levels": "above 0.54 eV and below 1.17 eV", "formation_energy_in_r2scan_ev": 1.11, "correction_included_in_hse06_ev": 0.48, "bonds_of_the_added_Cr": "N at 1.93, N at 1.97, N at 2.02, N at 2.12, N at 2.15, N at 2.47 Å", "new_bonds_between_anions": ["N54–N64 at 1.46 Å"], "atoms_with_most_spin": [{"atom": "Cr112", "spin": 2.84}], "trapped_pairs": [{"what": "two holes, in a new bond", "mainly_on": [{"atom": "N54", "from_the_added_atom_angstrom": 5.9, "bonds": "N at 1.46, Si at 1.70, Si at 1.76 Å"}, {"atom": "N64", "from_the_added_atom_angstrom": 5.5, "bonds": "N at 1.46, Si at 1.71, Si at 1.73 Å"}]}], "other_minima": [{"uncorrected_energy_over_this_in_hse06_ev": 1.1, "unpaired_electrons": 3}, {"uncorrected_energy_over_this_in_hse06_ev": 1.65, "unpaired_electrons": 1, "carriers": "on or beside the defect"}, {"uncorrected_energy_over_this_in_hse06_ev": 1.76, "unpaired_electrons": 1, "carriers": "on or beside the defect"}], "unpaired_electrons_tried_in_either_method": [1, 3], "starts": {"HSE06": 4, "r²SCAN": 23}, "largest_force_ev_per_angstrom": 0.026, "relaxed_positions_of_atoms_that_moved_over_0.15_angstrom": {"N2": [4.18, 8.72, 9.28], "N3": [-0.18, 9.95, 6.15], "N5": [2.91, 4.41, 2.07], "N6": [0.99, 3.94, 5.7], "N7": [0.99, 6.22, 2.16], "N8": [2.05, 9.57, 7.8], "N11": [0.22, 5.48, 7.79], "N14": [2.9, 8.01, 2.93], "N15": [2.66, 10.36, 5.22], "N17": [0.71, 7.49, 6.34], "N23": [1.98, 7.9, 0.23], "N25": [8.2, 8.02, 5.6], "N26": [0.19, 0.2, 3.76], "N28": [0.98, 1.26, 6.36], "N30": [10.23, 2.59, 3.41], "N34": [3.41, 2.2, 5.9], "N36": [1.72, 6.15, 4.56], "N43": [3.35, 7.96, 6.03], "N44": [8.67, 3.28, 5.63], "N46": [8.87, 6.65, 2.32], "N47": [4.77, 10.32, 7.16], "N54": [7.27, 10.47, 5.77], "N57": [9.77, 5.3, 4.73], "N60": [4.34, 6.08, 3.61], "N64": [8.51, 0.55, 5.51], "Si66": [1.41, 10.51, 6.49], "Si70": [2.03, 8.85, 1.6], "Si76": [2.58, 5.93, 3.08], "Si82": [-0.31, 0.49, 5.43], "Si86": [4.6, 7.76, 3.42], "Si92": [7.78, 1.95, 6.19], "Si93": [7.13, 9.13, 4.73], "Si96": [10.18, 3.5, 4.83], "Si101": [0.71, 5.7, 5.92], "Si103": [8.75, 2.49, 2.52], "Si104": [2.2, 7.86, 7.26], "Si106": [10.28, 6.4, 3.38], "Cr112": [1.9, 8.07, 4.69]}}, {"charge": "0", "unpaired_electrons": 2, "carriers": "on or beside the defect", "formation_energy_in_r2scan_ev": 1.23, "bonds_of_the_added_Cr": "N at 1.77, N at 1.85, N at 2.01, N at 2.04, N at 2.13 Å", "atoms_with_most_spin": [{"atom": "Cr112", "spin": 2.12}, {"atom": "N36", "spin": -0.17, "from_the_added_atom_angstrom": 1.8, "bonds": "Cr at 1.77, Si at 1.77, Si at 1.86 Å"}], "other_minima": [{"uncorrected_energy_over_this_in_hse06_ev": 1.16, "unpaired_electrons": 2, "carriers": "some trapped elsewhere in the film"}], "unpaired_electrons_tried_in_either_method": [0, 2], "starts": {"HSE06": 3, "r²SCAN": 14}, "largest_force_ev_per_angstrom": 0.02, "relaxed_positions_of_atoms_that_moved_over_0.15_angstrom": {"N4": [8.99, 1.02, 1.63], "N5": [2.9, 4.36, 2.05], "N7": [0.94, 6.17, 2.23], "N9": [10.46, 8.02, 4.13], "N14": [2.86, 7.96, 2.99], "N23": [1.98, 7.84, 0.29], "N30": [10.25, 2.6, 3.4], "N36": [1.79, 5.99, 4.64], "N43": [3.23, 7.97, 5.99], "N46": [8.82, 6.67, 2.3], "N60": [4.32, 6.05, 3.59], "Si76": [2.57, 5.83, 3.05], "Si86": [4.59, 7.73, 3.42], "Si104": [2.14, 7.78, 7.3], "Si106": [10.17, 6.4, 3.38], "Cr112": [1.89, 7.76, 4.73]}}, {"charge": "−1", "unpaired_electrons": 3, "carriers": "on or beside the defect", "lowest_of_the_charges_tried_at_fermi_levels": "above 1.17 eV and below 3.41 eV", "formation_energy_in_r2scan_ev": 2.06, "correction_included_in_hse06_ev": 0.1, "bonds_of_the_added_Cr": "N at 1.96, N at 1.97, N at 1.97, N at 2.10, N at 2.18 Å", "atoms_with_most_spin": [{"atom": "Cr112", "spin": 2.82}], "unpaired_electrons_tried_in_either_method": [1, 3], "starts": {"HSE06": 1, "r²SCAN": 19}, "largest_force_ev_per_angstrom": 0.018, "relaxed_positions_of_atoms_that_moved_over_0.15_angstrom": {"N4": [8.99, 1.01, 1.62], "N5": [2.86, 4.29, 2.06], "N7": [0.99, 6.18, 2.25], "N14": [2.9, 8.2, 3.01], "N17": [0.72, 7.39, 6.33], "N23": [2.0, 7.85, 0.3], "N30": [10.25, 2.59, 3.4], "N36": [1.82, 5.92, 4.68], "N43": [3.34, 7.9, 6.04], "N46": [8.85, 6.65, 2.28], "N60": [4.28, 6.06, 3.52], "N64": [9.36, 1.3, 5.66], "Si76": [2.51, 5.67, 3.14], "Si86": [4.54, 7.77, 3.4], "Si106": [10.18, 6.4, 3.39], "Cr112": [1.92, 7.89, 4.69]}}, {"charge": "−2", "unpaired_electrons": 4, "carriers": "on or beside the defect", "lowest_of_the_charges_tried_at_fermi_levels": "above 3.41 eV", "formation_energy_in_r2scan_ev": 5.05, "correction_included_in_hse06_ev": 0.63, "bonds_of_the_added_Cr": "N at 2.02, N at 2.05, N at 2.12, N at 2.17, N at 2.27 Å", "atoms_with_most_spin": [{"atom": "Cr112", "spin": 3.58}], "other_minima": [{"uncorrected_energy_over_this_in_hse06_ev": 0.68, "unpaired_electrons": 2}], "unpaired_electrons_tried_in_either_method": [0, 2, 4], "starts": {"HSE06": 2, "r²SCAN": 23}, "largest_force_ev_per_angstrom": 0.042, "relaxed_positions_of_atoms_that_moved_over_0.15_angstrom": {"N4": [8.98, 1.02, 1.62], "N5": [2.87, 4.27, 2.04], "N7": [1.01, 6.19, 2.29], "N14": [2.95, 8.35, 2.99], "N21": [2.98, 10.3, 1.23], "N23": [2.01, 7.86, 0.31], "N30": [10.24, 2.59, 3.41], "N36": [1.91, 5.63, 4.75], "N43": [3.37, 7.91, 6.03], "N46": [8.84, 6.65, 2.27], "N60": [4.26, 6.08, 3.49], "Si76": [2.49, 5.56, 3.22], "Si86": [4.52, 7.8, 3.4], "Si101": [0.59, 5.49, 5.8], "Si106": [10.16, 6.4, 3.38], "Cr112": [1.87, 7.89, 4.63]}}]}